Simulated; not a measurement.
{"step": "Ir(Me-amd)(CO)2* → Ir(Me-amd)(CO)* + CO*", "covered_by": "CO*, 9 in the cell, or 5.6 a nm²", "abbreviations": {"Me-amd": "N,N'-dimethylacetamidinate, C4H9N2"}, "face": "Ir(111)", "about": "Part of a network of reactions for the thermal atomic layer deposition of Ir on itself. The slab was cut from the crystal at rev-vdW-DF2's lattice (a = 3.859 Å), and is 11.1 Å thick, with its lowest 67% of atoms held. In rev-vdW-DF2's tests of this slab with Cl, CO and an adatom, a finer k-mesh than the energies' moved an energy of adsorption by up to 0.02 eV (1.0%), a wider cell (where the site was the same) by 0.05 eV (2.3%), and more held layers by 0.06 eV (2.9%), where the percentages are of those energies' mean size.", "method": "Plane-wave PAW DFT in our DFT code. rev-vdW-DF2 made the structures and vibrations, from starts that learned potentials proposed, and r²SCAN+rVV10, optB88-vdW and RPBE are single points on those structures. optB88-vdW is close kin to rev-vdW-DF2, so their agreement shows little. RPBE has no dispersion, so it binds large fragments too weakly, to the slab and to each other. A star marks what is adsorbed. Energies are electronic, with no zero-point energy unless they say so. PET-MAD ran with D3 dispersion. The slab is Ir150, with its lowest 100 atoms held, in a cell of 1.61 nm² by 30 Å, with a dipole correction. Its k-mesh is 2×2 shifted for structures and 3×3 shifted for energies, which are extrapolated from a Gaussian smearing of 0.2 eV. Each energy had a search for lower electronic states. rev-vdW-DF2's also tested for a magnet, and the other methods have spin only where it found one. In a bond or a structure the slab's atoms are marked (s) and the layer's (l), and z is from the slab's highest atom under the layer alone. Atoms count as bonded within 1.22 times the sum of their covalent radii plus 0.1 Å, and hollows of different stacking aren't told apart. Wavenumbers are with the slab held still, so by the reduced mass the stretch of a bond to one of its atoms is too low, by up to about half where that atom is much the lighter. The layer is held still too, so the stretch of a heavy atom's bond to one of its light atoms can be several times too low. The layer's copies are spectators, and whatever the equation names is added to them. Every structure has that same count, which stay whole on the slab but are arranged anew, and its energy is taken against the layer alone, as its own search arranged it, which needn't be the lowest way. What is added can squeeze the spectators into the rest of a small cell, which can cost more than on a wide face at this coverage. Only a metal atom that is added, bare or in a complex, may bond to spectators, and not if one of its ligands is their like. Any other bond to one counts as another species, and so as another step. Whether such a layer would form, or last at a process's temperature, isn't tested here. Each reactant and product is at its lowest found, in a cell of its own with the whole layer. But Ir(Me-amd)(CO)2* was sought by landing the free molecule, so a lower form may lie behind a barrier. A path may pass through such a form, and the values still count from the given one.", "the_layer_alone_in_rev-vdW-DF2": {"copies_by_their_bonds": {"C to 1 Ir": 9}}, "search": "The learned potential PET-MAD began 18 scans and 40 guesses with the bonds half made, tried tops in 96 further arrangements of the spectators, and refined the lowest. DFT tried 3 of its lowest paths, and a lower one may exist. Moves between sites, of the spectators too, are taken to be faster than the step.", "known_errors": ["Against 15 barriers of small molecules on Ru, Rh, Ir and NiAl, derived from measurements (three are those of functionals that match molecular beams, one of them RPBE), the mean absolute error was 0.41 eV (46% of the mean size) in rev-vdW-DF2, 0.50 (55%) in r²SCAN+rVV10, 0.35 (39%) in optB88-vdW and 0.16 (18%) in RPBE. On average rev-vdW-DF2 put the 7 from the gas 0.56 eV (77%) too low, the 5 splittings on the surface 0.29 eV (31%) too low and the 3 recombinations 0.28 eV (22%) too high. In rev-vdW-DF2, 29 differences between them of over 0.2 eV (0.87 on average) were 58% off, and 86% had the right sign. So rev-vdW-DF2 missed our pass mark (0.2 eV and 25%, with differences under 50% off and 85% right in sign). RPBE met it. Trends between faces are barely tested. No measured case had a halogen, a precursor or a large ligand, or was on Mo or a silicide.", "In all 26 whole reactions that were checked against tabulated enthalpies (of metal halides, carbonyls and RuO₄), all four methods put the way from the gaseous precursor to the film too far uphill, by a mean 1.6 to 1.9 eV a molecule (47% to 57% of the mean size). Their spread doesn't show this error, and how it's shared among the steps is unknown.", "That check is of clean faces. Among spectators only two values were checked, water's binding among O on Ru and CO's barrier to burning among O on Rh (with 0.44 of a layer, against the measured 0.5), and the mean absolute error was 0.18 eV (20% of the mean size) in rev-vdW-DF2, 0.33 (37%) in r²SCAN+rVV10, 0.18 (21%) in optB88-vdW and 0.27 (30%) in RPBE. These are too few for a pass.", "A lower arrangement may exist. A fragment that is no step's reactant has seldom had such a start.", "Of 161 random states and tops on covered faces, a search twice as long from another seed found one lower by over 0.1 eV for 29 (18%), by 1.12 eV at most, and only a higher one for 25. It found one for 1 of the 2 that had none.", "In 14 random cases with no spin in the narrower cells, VASP's r²SCAN+rVV10 gave the saddles' heights over their two ends within 0.008 eV of this program's on average (1.0% of their mean size), and 0.04 eV at worst."], "outcome": "The top is a saddle that was converged on DFT's forces, with a negative curvature along its mode. DFT relaxations from its two sides gave the structures before and after it. Those could stop at 0.05 eV/Å, so either may be a shelf and no true minimum.", "top_above_the_reactants_eV": {"covered": {"rev-vdW-DF2": 0.33, "r²SCAN+rVV10": 0.3, "optB88-vdW": 0.27, "RPBE": -0.15, "range": "0.48 eV, 183% of their mean size (0.06 eV without RPBE)"}, "clean": {"rev-vdW-DF2": 0.07, "r²SCAN+rVV10": -0.04, "optB88-vdW": 0.14, "RPBE": 0.82}}, "top_above_the_free_molecule_eV": {"covered": {"rev-vdW-DF2": -2.23, "r²SCAN+rVV10": -2.8, "optB88-vdW": -2.26, "RPBE": 0.5, "range": "3.30 eV, 169% of their mean size (0.57 eV without RPBE)", "signs": "differ, but only by RPBE's"}, "clean": {"rev-vdW-DF2": -3.32, "r²SCAN+rVV10": -4.0, "optB88-vdW": -3.21, "RPBE": -0.64}}, "rise_of_the_top_from_the_clean_face_eV": {"rev-vdW-DF2": 1.09, "r²SCAN+rVV10": 1.2, "optB88-vdW": 0.95, "RPBE": 1.14, "range": "0.25 eV, 23% of their mean size (0.25 eV without RPBE)", "signs": "agree"}, "entrance": "PET-MAD pressed the molecule through the layer onto the slab and lifted it off in several ways, and DFT relaxed only the highest point of the lowest one or two, with the height of its centre held and springs that keep its bonds from stretching far, which can raise it. A point whose layer then moved by over 0.8 Å is passed over, so the easiest way in may be lower. It lay 2.8 Å from the slab, and at -0.62 eV against the free molecule in rev-vdW-DF2. So no clear barrier over the gas was seen, but the potential may hide one further in. The layer moved by up to 0.3 Å in that relaxation, so a point further in may lie higher.", "rates": {"about": "By transition-state theory, at kT/h over the highest in free energy of the top and the two sides, with no tunnelling, diffusion or count of equivalent paths. Where two fragments meet, a constant is per site, and is to be multiplied by both coverages. The adsorbate's atoms vibrate harmonically on a rigid slab, with imaginary modes and those under 50 cm⁻¹ raised to that, which understates the entropy of what is loosely bound. They leave out the layer's own vibrations and the entropy of its arrangements. The products apart have no energy here, so no rise to them is counted.", "°C": [200, 300, 400], "forward": {"rev-vdW-DF2_zero_point_change_to_the_top_eV": -0.04, "rev-vdW-DF2_prefactor_over_the_top_at_300_°C_per_s": "1.3e+13", "log10_rate_constant_per_s": {"rev-vdW-DF2": [9.9, 10.5, 10.9], "r²SCAN+rVV10": [10.2, 10.7, 11.1], "optB88-vdW": [10.6, 11.1, 11.4], "RPBE": [13.0, 13.1, 13.1], "range": [3.1, 2.6, 2.2], "range_without_RPBE": [0.7, 0.6, 0.5]}}, "from_the_gas": {"about": "Of an ideal gas that is trapped at every collision, and then either leaves or takes this step, on 15 sites a nm². It assumes a free way to where the path begins, which may be a ready hole in the layer, so the real chance may be orders of magnitude lower.", "collisions_per_site_and_s_at_10_Pa": [4400.0, 4000.0, 3700.0], "log10_chance_per_collision_if_the_way_in_is_free": {"rev-vdW-DF2": [0.0, 0.0, 0.0], "r²SCAN+rVV10": [0.0, 0.0, 0.0], "optB88-vdW": [0.0, 0.0, 0.0], "RPBE": [-15.2, -13.7, -12.7], "range": [15.2, 13.7, 12.7], "range_without_RPBE": [0.0, 0.0, 0.0]}}}, "in_rev-vdW-DF2": {"apart": {"Ir(Me-amd)(CO)2*": "Ir to 3 Ir; N to 1 Ir; C to 1 Ir"}, "along_the_path": {"before": {"eV_against_the_top_on_the_structures_mesh": 0.0, "parting_Ir1–C19_Å": 2.21, "bonded": "Ir to 3 Ir; C to 1 Ir (×2)"}, "top": {"eV_against_the_top_on_the_structures_mesh": 0.0, "parting_Ir1–C19_Å": 2.28, "bonded": "Ir to 3 Ir; C to 1 Ir (×2)"}, "after": {"eV_against_the_top_on_the_structures_mesh": -0.51, "parting_Ir1–C19_Å": 3.38, "bonded": "Ir to 3 Ir; C to 1 Ir (×2)"}}, "at_the_top": {"bonds_to_the_slab_Å": {"Ir1–Ir(s)": [2.6, 2.68, 2.8], "C17–Ir(s)": [2.02], "C19–Ir(s)": [1.97]}, "own_bonds_Å": {"Ir1–N6": 2.04, "C2–N6": 1.44, "N6–C7": 1.35, "C7–C8": 1.49, "Ir1–N12": 2.08, "C7–N12": 1.33, "N12–C13": 1.44, "Ir1–C17": 1.98, "C17–O18": 1.19, "Ir1–C19": 2.28, "C19–O20": 1.19}, "bader_charge_e": 0.02, "bader_charges_e": {"Ir1": 0.64, "C2": 0.36, "N6": -1.08, "C7": 1.03, "C8": 0.02, "N12": -1.11, "C13": 0.37, "C17": 0.8, "O18": -1.09, "C19": 0.82, "O20": -1.07}, "work_function_eV": {"the_layer_alone": 6.1, "with_it": 5.2}, "wavenumbers_cm-1": "74i 48 60 68 74 83 102 109 113 120 129 154 169 191 222 230 236 243 262 307 384 388 435 448 489 511 527 561 587 788 898 1007 1048 1086 1092 1115 1134 1208 1349 1368 1387 1403 1411 1417 1423 1437 1447 1467 1546 1753 1779 2909 2916 2956 2964 2987 3008 3017 3021 3064", "to_the_nearest_spectators_Å": ["H3–O(l) 2.71", "C7–O(l) 2.94", "H14–O(l) 3.04"], "structure_Å": "Ir1 0.00 0.00 1.95; C2 -1.65 -2.27 3.46; H3 -1.49 -3.08 4.19; H4 -2.05 -2.72 2.54; H5 -2.41 -1.58 3.86; N6 -0.41 -1.60 3.16; C7 0.58 -1.35 4.04; C8 0.83 -2.12 5.29; H9 0.71 -3.20 5.10; H10 1.83 -1.94 5.68; H11 0.09 -1.83 6.06; N12 1.26 -0.31 3.58; C13 2.54 0.21 3.97; H14 3.30 -0.01 3.20; H15 2.87 -0.23 4.93; H16 2.48 1.31 4.09; C17 0.54 1.90 1.87; O18 0.84 2.76 2.64; C19 -2.09 0.91 1.76; O20 -2.55 0.85 2.85; Ir(s) -1.10 -0.82 -0.25; Ir(s) 1.63 -0.74 -0.20; Ir(s) 0.34 1.64 -0.13; Ir(s) -2.43 1.53 -0.07; O(l) -0.66 -5.35 2.98; O(l) 2.87 -2.87 2.98; O(l) 5.74 1.78 2.97"}}, "notes": ["Where a top lies below the reactants or the products, the barrier is only the rise to the higher of those.", "In RPBE the reactant lies above the free molecule at this structure, so barriers and rates from that state mean little there."], "run_times": ["a search for a fragment's layers with the learned potential PET-MAD (212 atoms): 5,103 s on 16 vCPUs (AMD EPYC).", "anneals by molecular dynamics, and relaxations with a learned potential, and not DFT (168 atoms): 141 s on one shared H100.", "relaxations with a learned potential, and not DFT (168 atoms): 1 s on one shared H100.", "rev-vdW-DF2 relaxation of a slab in our DFT code, 4 runs (168 atoms): 200 to 463 s each on 16 vCPUs (AMD EPYC, Intel Xeon).", "a run of our DFT code that needed more memory, 3 runs (168 to 188 atoms): 379 to 694 s each on 16 vCPUs (Intel Xeon).", "rev-vdW-DF2 single point on a slab in our DFT code, with a search for lower electronic states, 3 runs (168 to 188 atoms): 722 to 1,028 s each on 32 vCPUs (AMD EPYC, Intel Xeon).", "a search for a fragment's poses with the learned potential PET-MAD (170 atoms): 3,272 s on 16 vCPUs (AMD EPYC).", "a search for a step's saddles with the learned potential PET-MAD, 2 runs (170 to 188 atoms): 2,774 to 3,090 s each on 16 vCPUs (Intel Xeon).", "a search for a fragment's poses among spectators with the learned potential PET-MAD (188 atoms): 2,572 s on 16 vCPUs (AMD EPYC).", "rev-vdW-DF2 search for a saddle and its ends in our DFT code, with the learned potential PET-MAD choosing the steps (188 atoms): 6,080 s on 16 vCPUs (Intel Xeon).", "r²SCAN+rVV10 single point on a slab in our DFT code, with a search for lower electronic states, 2 runs (168 to 188 atoms): 980 to 1,255 s each on 16 vCPUs (Intel Xeon).", "optB88-vdW single point on a slab in our DFT code, with a search for lower electronic states, 2 runs (168 to 188 atoms): 270 to 349 s each on 16 vCPUs (AMD EPYC, Intel Xeon).", "RPBE single point on a slab in our DFT code, with a search for lower electronic states, 2 runs (168 to 188 atoms): 236 to 368 s each on 16 vCPUs (AMD EPYC, Intel Xeon).", "rev-vdW-DF2 single point on a slab in our DFT code, with a search for lower electronic states (168 atoms): 275 s on 16 vCPUs (Intel Xeon).", "rev-vdW-DF2 force constants of an adsorbate by finite differences in our DFT code, 4 runs (188 atoms): 2,328 to 6,786 s each on 16 vCPUs (Intel Xeon)."]}